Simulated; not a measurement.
{"film": "amorphous In–Si oxide (In:Si = 5:1)", "defect": "one added H", "method": "Plane-wave PAW DFT in our DFT code, at the one k-point (¼, ¼, ¼) and at the film's own fixed lattice. r²SCAN found the structures, with the middle of a smooth cutoff at 330 eV in the searches and then at 540 eV. HSE06, DD-PBE0 and HISS are single points at those structures, at 510 eV. DD-PBE0 has 1/ε∞ = 0.274 of exact exchange, by the film's calculated ε∞, and HISS is a double range-separated hybrid. An even number of electrons was relaxed without spin, and then tested for a lower magnetic state in r²SCAN, but in the hybrids only at saddles with a narrow gap. \"HSE06, relaxed\" is no single point, but has each structure converged again in HSE06. At each charge DFT relaxed starting structures about the site, and for a full shell that stayed there a learned potential proposed more. The lowest form at the site was taken, which needn't be the lowest in the cell. Where hops were searched, it then settled, step by step, into any lower minimum that it reaches with its electrons kept, either over less than 0.2 eV or, if that minimum is no hop away, by a way no higher than its lowest hop. Values are for the settled form unless they say otherwise. H was searched throughout one sphere, of radius 3.5 Å about an O, so its forms lie at different places. At +1 it's a hydroxyl. At −1 it was searched as H⁻ on metal, and separately as a hydroxyl beside two electrons that metals trap within 4.2 Å of the H, and a level takes the lower of those in each method unless it says otherwise. That second search mostly began by drawing two metals together as the O between them made way, or by making room for a lone pair on any Sn, Sb or Ge. It had no learned potential, hops or settling, so how fast its form arises is unknown, and charge 0 wasn't started from it. A formation energy has the Fermi level at the conduction edge, counts O from ½O₂ and H from ½H₂ at rest, and has Kumagai and Oba's correction for a charge's images. A level (q/q′) is the Fermi level at which those charges tie. Levels are counted from the same method's conduction edge in the perfect cell, with its atoms at rest, so a negative one is in the gap and a positive one in the band. A hop moves an O or H by over 1.5 Å to another site, or changes what an H is bonded to. It keeps any trapped electrons at every minimum and saddle on its way, and in r²SCAN has a barrier back of at least 0.15 eV. Its barrier is r²SCAN's highest saddle over the start, with no zero-point energy or correction for images. Where it has several, those within 0.1 eV of that one were tested too, and some lower ones, as where its prefactor is large. Its rate adds the waiting time over any of them that lengthens the wait by a quarter or more in some method. An untested one may still be the slowest. A rate is along that one way, and counts no time in any minimum but the start. A hop's end may fall further. A single hop may be undone, so these aren't the activation energies of diffusion. Rates are from harmonic transition-state theory with quantum modes and no thermal expansion, times Skodje and Truhlar's tunnelling factor for a parabolic barrier. A prefactor is one saddle's rate divided by exp(−barrier/kT), so it includes the zero-point energy, which the barrier leaves out. Every method's rate has r²SCAN's prefactor, in which any other mode within 15 cm⁻¹ of zero counts as 15. A site that has no such form, as one that traps nothing, has no value. A hop is a site's lowest of its sort in r²SCAN, even where the defect would sooner ionise. A site has no value where none of that sort was converged, and may have none where its search suggests a lower one, so those that have one needn't be typical. Nor has it one in a method in which the hop is shallow, with a filled level at its start or a counted saddle over the conduction edge or within 0.3 eV of it. Two sites of a cell that give the same values, as where they lead to one form, count once. Each quantity is over the sites that have it in all the methods shown, and a method that lacks over a fifth of its sites isn't shown. Sites are grouped by the metals about the vacant site, the hydroxyl's O or the hydride, and for a level about the O that was taken out.", "film's_making": "The film is modelled by 6 cubic and periodic cells of 155 atoms, with no surface and no hydrogen of their own. They're fully oxidised (In at +3, Si at +4), so no cation dopes them, and they have no carriers. A learned potential cooled each from a melt, at 30 K/ps from 1,900 to 700 K, at no pressure. Its cations began mixed at random, and cells so small can't show whether they would separate. r²SCAN relaxed the cells to zero pressure, though a cube keeps a shear stress, mostly of 1 to 2 GPa, and aged them: it put a vacancy (neutral, and +2) or a proton at each O, or a hydride beside each metal atom, relaxed, undid that and relaxed again, and kept forms that were over 0.04 eV lower with no O–O or metal–metal bond. A wider search can still find lower ones. A sputtered or ALD film isn't made so, and its structure may differ.", "known_errors": {"levels": "A random sample of defects was repeated, across some tens of amorphous oxides of In or Sn with various other cations. At the same structures, 34 r²SCAN levels differed in VASP by 0.03 eV, and 70 formation energies by 0.05 (root mean squares; 2 and 4% of the gap). From each method's conduction edge, 136 levels lay on average 0.53 eV higher in r²SCAN than in the RPA with G₀W₀'s edge, and 0.38 higher in HSE06 (20 and 14% of G₀W₀'s gap). DD-PBE0's and HISS's differed from the RPA's by 2 and 4% of it (root mean squares), though their gaps are 19 and 23% wider. None of those was a one-electron level, or that of a hydroxyl's own search. At 16 sites in ten oxides with other cations than In, Ga and Zn, about 50% more starts were added to r²SCAN's search for a hydroxyl at −1. Fourteen kept their energy within 0.05 eV. One came out 0.09 eV higher, and one 0.74 lower, which lowers its level by about a third of r²SCAN's gap. The following tests are of the same methods in amorphous In–Ga–Zn oxides. At 34 sites r²SCAN's search was repeated with twice the effort and another seed. Of their 60 forms, 49 kept their energy within 0.05 eV. Seven came out lower, by up to 0.4 eV (about 30% of r²SCAN's gap), and four higher, by up to 0.75. Forms in five compositions were relaxed again in cells eight times as large, in r²SCAN at the lower cutoff and with no new search. Some bare vacancies then gave their electrons to the band, and fell by 0.4 to 1.5 eV (30% of r²SCAN's gap or more), so the small cell can hold forms that a film wouldn't. They were all three neutral ones whose filled level lay within 0.3 eV of the conduction edge, three of 13 from there to 0.7, and seven of nine at +1 within 0.6, but none of 13 deeper forms. With electrons kept at the defect, 39 levels moved by 0.05 eV (root mean square; 4% of that gap), and 81 formation energies by 0.06, but 20 others, in which more than five atoms move over 0.5 Å, by 0.18 (15%). Those tests were made before the hydroxyl was searched at −1. With about twice the starts its energy stayed within 0.05 eV at 17 of 24 sites, fell at six, by up to 0.3 eV (about 25% of r²SCAN's gap), and rose at one, by 0.4. A site then also starts from the whole cell's other minima, which lowered about one in eight, by a median of 0.3 eV and up to 1.2. Others may be missed by as much. In cells eight times as large, 20 forms with two electrons trapped beside one H were relaxed again too. Five of the nine whose filled level lay over r²SCAN's conduction edge or within 0.3 eV of it gave them to the band, but none of 11 deeper ones. With their electrons kept, their levels moved by 0.05 eV (root mean square; 3% of r²SCAN's gap). With the hydroxyl, 13 r²SCAN levels differed in VASP by 0.02 eV (2% of the gap), and 11 lay on average 0.57 eV over the RPA's, HSE06's 0.36 over, DD-PBE0's 0.04 under and HISS's 0.06 over (19, 12, 1 and 2% of G₀W₀'s gap). The correction for images puts its whole charge at the H, which by a model of two point charges lowers its level by about 0.02 eV.", "hops": "A random sample of defects was repeated, across some tens of amorphous oxides of In or Sn with various other cations. At the same structures, 55 r²SCAN barriers differed in VASP by 0.04 eV (root mean square; 5% of their mean). Against the RPA at the same structures, 227 barriers differed by 14% of their mean in r²SCAN, 8% in HSE06, 7% in DD-PBE0 and 18% in HISS (root mean squares). On average r²SCAN's were 7% lower, and HISS's 7% higher. The following tests are of the same methods in amorphous In–Ga–Zn oxides, and not in this film. At 34 sites r²SCAN's search was repeated with twice the effort and another seed. Of their 50 lowest barriers, 37 stayed within 0.05 eV. The rest moved by a median of 24%, and three several-fold, mostly as the defect began in another form. At the full cutoff and with opposite finite differences, 12 hops' r²SCAN prefactors moved by 0.08 of a decade (root mean square; 20%), but the harmonic approximation itself wasn't tested. Converged again in cells eight times as large, in r²SCAN at the lower cutoff, 61 barriers moved by 0.10 eV (root mean square; 12% of their mean), and most where the defect rearranges the film widely. Nine more had saddles whose filled level lay over r²SCAN's conduction edge or within 0.3 eV of it, and at least four of those ionised. Even with their electrons kept at the defect, the nine fell by 25% on average (17% in HSE06 at those structures), and two by over 75%. "}, "lab_check": {"levels": "Nothing that this method gives for defects in this film has been checked against measurements. Against six measured amorphous oxides with Sn or Mg, HSE06's gaps were on average 31% too narrow, and HISS's and DD-PBE0's 12 and 15% off (root mean squares). What follows is of the same method in oxides of In, Ga and Zn alone. We found no measured thermodynamic level or formation energy of this defect in an amorphous film, so those and their trends with composition are unchecked. r²SCAN and HSE06 make H a shallow donor in crystalline ZnO, In₂O₃ and β-Ga₂O₃, as H or muonium is observed to be, while DD-PBE0 and HISS put its (+1/−1) level 0.3 eV under β-Ga₂O₃'s conduction edge. In dense amorphous InGaZnO₄ each method makes the lowest H⁺ stabler than the lowest H⁻ up to the conduction edge, in all eight cells, and in HSE06 no neutral atom was stable at any of 58 sites, as measured carriers and muons imply. A hydroxyl beside two trapped electrons, which was searched after that check, is stabler than the cell's lowest H⁺ at the edge in one of them in DD-PBE0 and HISS, and in none in r²SCAN or HSE06. With no bar set, H⁻'s filled level there (at the 50 or so sites where it stood out from the valence band) was on average 27% shallower in HSE06 than a measured state that grows with H but may be OH's, and 3 to 6% deeper in HISS and DD-PBE0. Five of hydrogen's harmonic wavenumbers in crystalline ZnO and In₂O₃ were 5.3% from measured ones in r²SCAN (root mean square, with the stretches' anharmonicity taken out), which just misses our bar of 5%. HSE06's gap of amorphous InGaZnO₄ is 21% under measured ones, and DD-PBE0's and HISS's are 8 to 9% over.", "hops": "Nothing that this method gives for defects in this film has been checked against measurements. Against six measured amorphous oxides with Sn or Mg, HSE06's gaps were on average 31% too narrow, and HISS's and DD-PBE0's 12 and 15% off (root mean squares). What follows is of the same method in oxides of In, Ga and Zn alone. We found no measurement of single hops in a film, or of H⁻'s, so only H⁺'s long-range diffusion was tested. For H⁺ in crystalline In₂O₃, HSE06's diffusivity at 450 °C was 6 times the measured one, within our bar of 30 times, but its activation energy was 44% (0.21 eV) too high, which misses our bar of 25%. In amorphous InGaZnO₄, HSE06's diffusivity (a geometric mean of eight cells) was off from four measured ones by a factor of 12 (from the logarithms' root mean square), within the bar of 30, being about 12 times too low at 100 °C and 19 times too high at 400. Its activation energy was 54% (0.44 eV) over the slope through those four, which misses the bar of 25%, and the other methods' were 46 to 68% over. The search was widened after the first comparison, in which HSE06 had a factor of 14 and 61%. The four are from one study, by way of a later paper's figure, of films rich in H whose ratio we took to be 1:1:1, and don't lie on one line: deuterium's slope up to 200 °C is 0.89 eV, and H's from 300 °C is 1.29. In crystalline ZnO, where we set no bar as measured slopes disagree, HSE06's diffusivity at 300 °C was about 85 times two measured ones, which traps may lower. Models of films' anneals and transistors' drift that were built on like calculations have missed their tests against measurements."}, "density_g/cm³": 6.14, "sites": "18 in 6 cells, each chosen at random, apart from its cell's others", "mean_gap_eV": {"r²SCAN": 1.38, "HSE06": 2.38, "DD-PBE0": 3.31, "HISS": 3.33, "HSE06, relaxed": 2.46}, "sites_that_trap_no_further_electrons_in_r²SCAN,_which_alone_searched_them": 0, "other_sites_by_their_stable_charge_at_the_conduction_edge,_before_any_hop": {"r²SCAN": {"+1": 18}, "HSE06": {"+1": 18}, "DD-PBE0": {"+1": 18}, "HISS": {"+1": 18}, "HSE06, relaxed": {"+1": 17}}, "sites_whose_lowest_way_out_found_in_r²SCAN_is_to_ionise,_by_charge": {"−1": 9}, "the level (+1/−1) from the conduction edge, in eV": {"sites": 17, "mean": {"r²SCAN": 0.88, "HSE06": 0.73, "DD-PBE0": 0.35, "HISS": 0.46, "HSE06, relaxed": 0.68}, "standard_deviation": {"r²SCAN": 0.21, "HSE06": 0.21, "DD-PBE0": 0.21, "HISS": 0.21, "HSE06, relaxed": 0.21}, "least": {"r²SCAN": 0.58, "HSE06": 0.38, "DD-PBE0": 0.02, "HISS": 0.16, "HSE06, relaxed": 0.33}, "most": {"r²SCAN": 1.3, "HSE06": 1.13, "DD-PBE0": 0.75, "HISS": 0.86, "HSE06, relaxed": 1.08}, "note": "At 10 of those 17 sites it rests on a form that is shallow in r²SCAN, with a filled level over the conduction edge or within 0.3 eV of it, and half or more of such forms ionised in a larger cell of an In–Ga–Zn oxide."}, "the level (+1/−1) from the conduction edge once each charge has made the most downhill of its lowest few hops, if any, in eV": {"sites": 17, "mean": {"r²SCAN": 0.92, "HSE06": 0.77, "DD-PBE0": 0.39, "HISS": 0.5, "HSE06, relaxed": 0.72}, "standard_deviation": {"r²SCAN": 0.21, "HSE06": 0.2, "DD-PBE0": 0.19, "HISS": 0.18, "HSE06, relaxed": 0.19}, "least": {"r²SCAN": 0.58, "HSE06": 0.38, "DD-PBE0": 0.02, "HISS": 0.16, "HSE06, relaxed": 0.33}, "most": {"r²SCAN": 1.3, "HSE06": 1.13, "DD-PBE0": 0.75, "HISS": 0.86, "HSE06, relaxed": 1.08}, "note": "At 10 of those 17 sites it rests on a form that is shallow in r²SCAN, with a filled level over the conduction edge or within 0.3 eV of it, and half or more of such forms ionised in a larger cell of an In–Ga–Zn oxide."}, "the formation energy at charge +1, in eV": {"sites": 18, "mean": {"r²SCAN": -1.11, "HSE06": -1.0, "DD-PBE0": -0.62, "HISS": -0.7, "HSE06, relaxed": -0.96}, "standard_deviation": {"r²SCAN": 0.25, "HSE06": 0.28, "DD-PBE0": 0.29, "HISS": 0.34, "HSE06, relaxed": 0.29}, "least": {"r²SCAN": -1.62, "HSE06": -1.57, "DD-PBE0": -1.2, "HISS": -1.32, "HSE06, relaxed": -1.55}, "most": {"r²SCAN": -0.78, "HSE06": -0.62, "DD-PBE0": -0.22, "HISS": -0.2, "HSE06, relaxed": -0.54}}, "the formation energy at charge −1, in eV": {"sites": 17, "mean": {"r²SCAN": 0.65, "HSE06": 0.45, "DD-PBE0": 0.08, "HISS": 0.21, "HSE06, relaxed": 0.39}, "standard_deviation": {"r²SCAN": 0.48, "HSE06": 0.48, "DD-PBE0": 0.48, "HISS": 0.47, "HSE06, relaxed": 0.48}, "least": {"r²SCAN": -0.21, "HSE06": -0.49, "DD-PBE0": -0.84, "HISS": -0.78, "HSE06, relaxed": -0.54}, "most": {"r²SCAN": 1.48, "HSE06": 1.26, "DD-PBE0": 0.89, "HISS": 1.06, "HSE06, relaxed": 1.2}, "note": "At 10 of those 17 sites it rests on a form that is shallow in r²SCAN, with a filled level over the conduction edge or within 0.3 eV of it, and half or more of such forms ionised in a larger cell of an In–Ga–Zn oxide."}, "the highest filled Kohn–Sham level with over 8% on H, where that is near or over the valence edge, at charge −1, from the conduction edge, in eV": {"sites": 14, "mean": {"HSE06": -1.99, "DD-PBE0": -2.88, "HISS": -2.79, "HSE06, relaxed": -2.06}, "standard_deviation": {"HSE06": 0.23, "DD-PBE0": 0.24, "HISS": 0.26, "HSE06, relaxed": 0.21}, "least": {"HSE06": -2.35, "DD-PBE0": -3.23, "HISS": -3.22, "HSE06, relaxed": -2.43}, "most": {"HSE06": -1.5, "DD-PBE0": -2.39, "HISS": -2.26, "HSE06, relaxed": -1.68}, "HSE06's_mean_by_the_metals": {"In": "-1.90 at 8 sites", "In2": "-2.10 at 6 sites"}, "note": "It leaves out any site whose level is buried in the valence band in one of these methods, and so may be too shallow."}, "the trapped electrons' Kohn–Sham level, where it's the highest filled one, at charge −1, from the conduction edge, in eV": {"sites": 18, "mean": {"r²SCAN": -0.22, "HSE06": -0.7, "DD-PBE0": -1.51, "HISS": -1.15, "HSE06, relaxed": -0.87}, "standard_deviation": {"r²SCAN": 0.29, "HSE06": 0.35, "DD-PBE0": 0.37, "HISS": 0.43, "HSE06, relaxed": 0.3}, "least": {"r²SCAN": -0.96, "HSE06": -1.59, "DD-PBE0": -2.45, "HISS": -2.23, "HSE06, relaxed": -1.66}, "most": {"r²SCAN": 0.23, "HSE06": -0.14, "DD-PBE0": -0.9, "HISS": -0.48, "HSE06, relaxed": -0.48}, "note": "It leaves out any site whose level is buried in the valence band in one of these methods, and so may be too shallow. At 11 of those 18 sites it rests on a form that is shallow in r²SCAN, with a filled level over the conduction edge or within 0.3 eV of it, and half or more of such forms ionised in a larger cell of an In–Ga–Zn oxide."}, "the level (+1/−1) from the conduction edge with H⁻ alone at −1, in eV": {"sites": 14, "mean": {"r²SCAN": 1.2, "HSE06": 1.08, "DD-PBE0": 0.69, "HISS": 0.74, "HSE06, relaxed": 1.04}, "standard_deviation": {"r²SCAN": 0.14, "HSE06": 0.14, "DD-PBE0": 0.14, "HISS": 0.17, "HSE06, relaxed": 0.14}, "least": {"r²SCAN": 0.98, "HSE06": 0.83, "DD-PBE0": 0.43, "HISS": 0.44, "HSE06, relaxed": 0.79}, "most": {"r²SCAN": 1.43, "HSE06": 1.34, "DD-PBE0": 0.96, "HISS": 1.08, "HSE06, relaxed": 1.31}}, "the formation energy at charge −1 with H⁻ alone, in eV": {"sites": 14, "mean": {"r²SCAN": 1.33, "HSE06": 1.2, "DD-PBE0": 0.79, "HISS": 0.81, "HSE06, relaxed": 1.15}, "standard_deviation": {"r²SCAN": 0.23, "HSE06": 0.23, "DD-PBE0": 0.23, "HISS": 0.26, "HSE06, relaxed": 0.23}, "least": {"r²SCAN": 0.96, "HSE06": 0.82, "DD-PBE0": 0.4, "HISS": 0.38, "HSE06, relaxed": 0.78}, "most": {"r²SCAN": 1.81, "HSE06": 1.56, "DD-PBE0": 1.13, "HISS": 1.25, "HSE06, relaxed": 1.53}, "HSE06's_mean_by_the_metals": {"In": "1.24 at 8 sites", "In2": "1.14 at 6 sites"}}, "the energy at charge −1 of the hydroxyl beside trapped electrons, over H⁻'s, in eV": {"sites": 14, "mean": {"r²SCAN": -0.71, "HSE06": -0.78, "DD-PBE0": -0.74, "HISS": -0.63, "HSE06, relaxed": -0.79}, "standard_deviation": {"r²SCAN": 0.4, "HSE06": 0.4, "DD-PBE0": 0.4, "HISS": 0.42, "HSE06, relaxed": 0.39}, "least": {"r²SCAN": -1.34, "HSE06": -1.49, "DD-PBE0": -1.45, "HISS": -1.35, "HSE06, relaxed": -1.48}, "most": {"r²SCAN": 0.03, "HSE06": -0.12, "DD-PBE0": -0.1, "HISS": -0.04, "HSE06, relaxed": -0.12}, "note": "At 10 of those 14 sites it rests on a form that is shallow in r²SCAN, with a filled level over the conduction edge or within 0.3 eV of it, and half or more of such forms ionised in a larger cell of an In–Ga–Zn oxide."}, "the barrier of the lowest hop found at charge +1 (the proton moves to another O), in eV": {"sites": 18, "mean": {"r²SCAN": 0.63, "HSE06": 0.66, "DD-PBE0": 0.67, "HISS": 0.72, "HSE06, relaxed": 0.66}, "standard_deviation": {"r²SCAN": 0.22, "HSE06": 0.23, "DD-PBE0": 0.24, "HISS": 0.28, "HSE06, relaxed": 0.24}, "least": {"r²SCAN": 0.3, "HSE06": 0.28, "DD-PBE0": 0.27, "HISS": 0.21, "HSE06, relaxed": 0.26}, "most": {"r²SCAN": 1.08, "HSE06": 1.07, "DD-PBE0": 1.08, "HISS": 1.08, "HSE06, relaxed": 1.09}}, "log10 of the rate per second of the lowest hop found at charge +1 (the proton moves to another O), at 100 °C": {"sites": 18, "mean": {"r²SCAN": 5.7, "HSE06": 5.3, "DD-PBE0": 5.2, "HISS": 4.5, "HSE06, relaxed": 5.3}, "standard_deviation": {"r²SCAN": 3.3, "HSE06": 3.2, "DD-PBE0": 3.2, "HISS": 3.5, "HSE06, relaxed": 3.3}}, "log10 of the rate per second of the lowest hop found at charge +1 (the proton moves to another O), at 250 °C": {"sites": 18, "mean": {"r²SCAN": 7.8, "HSE06": 7.6, "DD-PBE0": 7.5, "HISS": 6.9, "HSE06, relaxed": 7.5}, "standard_deviation": {"r²SCAN": 2.4, "HSE06": 2.3, "DD-PBE0": 2.3, "HISS": 2.5, "HSE06, relaxed": 2.4}}, "log10 of the rate per second of the lowest hop found at charge +1 (the proton moves to another O), at 400 °C": {"sites": 18, "mean": {"r²SCAN": 9.0, "HSE06": 8.8, "DD-PBE0": 8.7, "HISS": 8.3, "HSE06, relaxed": 8.8}, "standard_deviation": {"r²SCAN": 1.9, "HSE06": 1.8, "DD-PBE0": 1.8, "HISS": 1.9, "HSE06, relaxed": 1.8}}, "the barrier of the lowest hop found at charge −1 (H moves among the metals), in eV": {"sites": 12, "mean": {"r²SCAN": 0.77, "HSE06": 0.77, "DD-PBE0": 0.77, "HISS": 0.8, "HSE06, relaxed": 0.77}, "standard_deviation": {"r²SCAN": 0.26, "HSE06": 0.24, "DD-PBE0": 0.24, "HISS": 0.28, "HSE06, relaxed": 0.23}, "least": {"r²SCAN": 0.36, "HSE06": 0.48, "DD-PBE0": 0.49, "HISS": 0.55, "HSE06, relaxed": 0.51}, "most": {"r²SCAN": 1.26, "HSE06": 1.38, "DD-PBE0": 1.42, "HISS": 1.6, "HSE06, relaxed": 1.38}, "HSE06's_mean_by_the_metals": {"In": "0.75 at 8 sites", "In2": "0.80 at 4 sites"}, "note": "In r²SCAN the defect would probably ionise first at 5 of them."}, "log10 of the rate per second of the lowest hop found at charge −1 (H moves among the metals), at 100 °C": {"sites": 12, "mean": {"r²SCAN": 2.6, "HSE06": 2.7, "DD-PBE0": 2.6, "HISS": 2.2, "HSE06, relaxed": 2.6}, "standard_deviation": {"r²SCAN": 3.5, "HSE06": 3.1, "DD-PBE0": 3.1, "HISS": 3.5, "HSE06, relaxed": 3.0}}, "log10 of the rate per second of the lowest hop found at charge −1 (H moves among the metals), at 250 °C": {"sites": 12, "mean": {"r²SCAN": 5.6, "HSE06": 5.6, "DD-PBE0": 5.6, "HISS": 5.3, "HSE06, relaxed": 5.6}, "standard_deviation": {"r²SCAN": 2.5, "HSE06": 2.2, "DD-PBE0": 2.2, "HISS": 2.4, "HSE06, relaxed": 2.2}}, "log10 of the rate per second of the lowest hop found at charge −1 (H moves among the metals), at 400 °C": {"sites": 12, "mean": {"r²SCAN": 7.2, "HSE06": 7.2, "DD-PBE0": 7.2, "HISS": 7.0, "HSE06, relaxed": 7.2}, "standard_deviation": {"r²SCAN": 2.0, "HSE06": 1.7, "DD-PBE0": 1.7, "HISS": 1.9, "HSE06, relaxed": 1.7}}, "the barrier of the lowest hop found at charge −1 (from H on metal to a hydroxyl), in eV": {"sites": 6, "mean": {"HSE06": 0.93, "DD-PBE0": 0.97, "HISS": 1.12, "HSE06, relaxed": 0.93}, "standard_deviation": {"HSE06": 0.42, "DD-PBE0": 0.43, "HISS": 0.48, "HSE06, relaxed": 0.41}, "least": {"HSE06": 0.32, "DD-PBE0": 0.34, "HISS": 0.42, "HSE06, relaxed": 0.35}, "most": {"HSE06": 1.54, "DD-PBE0": 1.6, "HISS": 1.79, "HSE06, relaxed": 1.54}, "HSE06's_mean_by_the_metals": {"In": "0.71 at 3 sites", "In2": "1.15 at 3 sites"}, "note": "In r²SCAN the defect would probably ionise first at 3 of them, and the hop is shallow at 3 of them, where a larger cell would probably lower its barrier."}, "log10 of the rate per second of the lowest hop found at charge −1 (from H on metal to a hydroxyl), at 100 °C": {"sites": 6, "mean": {"HSE06": 1.7, "DD-PBE0": 1.2, "HISS": -0.8, "HSE06, relaxed": 1.7}, "standard_deviation": {"HSE06": 5.2, "DD-PBE0": 5.3, "HISS": 6.0, "HSE06, relaxed": 5.1}}, "log10 of the rate per second of the lowest hop found at charge −1 (from H on metal to a hydroxyl), at 250 °C": {"sites": 6, "mean": {"HSE06": 5.0, "DD-PBE0": 4.7, "HISS": 3.2, "HSE06, relaxed": 5.1}, "standard_deviation": {"HSE06": 3.6, "DD-PBE0": 3.7, "HISS": 4.2, "HSE06, relaxed": 3.6}}, "log10 of the rate per second of the lowest hop found at charge −1 (from H on metal to a hydroxyl), at 400 °C": {"sites": 6, "mean": {"HSE06": 6.9, "DD-PBE0": 6.7, "HISS": 5.5, "HSE06, relaxed": 6.9}, "standard_deviation": {"HSE06": 2.8, "DD-PBE0": 2.8, "HISS": 3.2, "HSE06, relaxed": 2.7}}}